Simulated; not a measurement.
{"formula": "TiCoNiSi", "space_group": "F-43m", "property": "relaxed structure and formation energy", "method": {"name": "r²SCAN", "program": "dft", "known_error": "On magnetic metals in our tests, it missed measured formation enthalpies by 0.08 eV per atom and volumes by 2% on average. Its competing phases and elements may have used any of our builds. Put on one zero, their energies agreed within 0.13 meV per atom in nine of ten, but about one magnetic run in fifty ended in another state."}, "notes": ["A learned potential took the relaxation's first steps, and DFT finished it. No distortion of lower symmetry was looked for, except any that an order of spins or orbitals brings, so the crystal may be unstable against one.", "The hull is built from a list of measured and predicted phases of these elements, in the same method. Most of those were relaxed by a learned potential and then loosely by DFT, which in a few left the potential's cell as it was.", "In our tests the cohesive energies of 22 transition metals missed by 0.4 eV per atom on average, and a compound carries its elements' errors in proportion.", "The states at the Fermi level are averaged over about 0.1 eV.", "Our list of phases has no other structure of this formula, so none was compared.", "r²SCAN puts the magnetic metals Cr, Fe and Co too low in energy beside many of their compounds, so one that has been made can seem unstable, most of all where that element is among its competing phases. In our tests, the formation energies of CoSb, Co₂P, Zr₂Co, HfCo₂, FeGe, FeSi and Cr₃Si lay about 0.1 to 0.2 eV per atom above measured ones, but those of Pt's alloys with Cr or Fe (CrPt₃, FePt, FePt₃ and Fe₃Pt) lay about as far below.", "r²SCAN can give a metal moments that are too large, or that the real one lacks, and can choose the wrong order."], "caution": "Some of these results are doubtful; see the notes after them.", "values": {"formation_energy_eV_per_atom": -0.6, "energy_above_hull_meV_per_atom": 116, "cohesive_energy_eV_per_atom": 5.28, "band_gap_eV": 0.0, "states_at_fermi_level_per_eV_per_atom": 0.4, "unenhanced_sommerfeld_coefficient_mJ_per_K2_per_mol_of_atoms": 0.94, "density_g_per_cm3": 6.8, "volume_Å3_per_atom": 11.82, "magnetic_order": "antiferromagnetic", "kind_of_order_is_decided_in_this_method": true, "net_moment_μB_per_formula_unit": 0.0, "dimensions_of_bonding": 3, "is_polar": false, "nearest_neighbours_Å": {"Co–Si": 2.49, "Ti–Co": 2.49, "Ti–Ni": 2.49}, "neighbours": {"Ti": "4 Co at 2.49 Å, 4 Ni at 2.49 Å and 6 Si at 2.87 Å", "Co": "4 Ti at 2.49 Å, 4 Si at 2.49 Å and 6 Ni at 2.87 Å", "Ni": "4 Ti at 2.49 Å, 4 Si at 2.49 Å and 6 Co at 2.87 Å", "Si": "4 Co at 2.49 Å, 4 Ni at 2.49 Å and 6 Ti at 2.87 Å"}, "lowest_mixture_of_other_formulas": [{"formula": "Co2TiSi", "space_group": "Fm-3m", "share_of_atoms": 0.5, "formation_energy_eV_per_atom": -0.685, "structure_is_from": "the Materials Project"}, {"formula": "Ti6Ni16Si7", "space_group": "Fm-3m", "share_of_atoms": 0.302, "formation_energy_eV_per_atom": -0.723, "structure_is_from": "the Materials Project"}, {"formula": "TiNiSi", "space_group": "Pnma", "share_of_atoms": 0.156, "formation_energy_eV_per_atom": -0.867, "structure_is_from": "the Materials Project"}, {"formula": "TiNi3", "space_group": "P6_3/mmc", "share_of_atoms": 0.042, "formation_energy_eV_per_atom": -0.465, "structure_is_from": "the Materials Project"}], "energy_above_that_mixture_meV_per_atom": 116}, "structure": {"cell": {"a": 5.741}, "sites": [["Ti", "4a", 0, 0, 0], ["Co", "4c", 0.25, 0.25, 0.25], ["Ni", "4d", 0.75, 0.75, 0.75], ["Si", "4b", 0.5, 0.5, 0.5]], "relaxed_in": "r²SCAN", "before_relaxation": {"source": "a calculated one from the Open Quantum Materials Database", "space_group": "F-43m", "cell": {"a": 5.747}, "sites": [["Ti", "4a", 0, 0, 0], ["Co", "4c", 0.25, 0.25, 0.25], ["Ni", "4d", 0.75, 0.75, 0.75], ["Si", "4b", 0.5, 0.5, 0.5]]}}, "notes_on_the_results": {"notes": ["The formation energy is relative to ω-Ti (lower in r²SCAN than its usual form), ferromagnetic fcc Co (lower in r²SCAN than its usual form), ferromagnetic fcc Ni and diamond Si.", "In its magnetic order, a distortion strains the crystal by up to 0.7% and shifts atoms by up to 0.04 Å, which is averaged out in the structure that is given."]}, "run_times": {"relaxation_and_ground_state": ["The learned potential PET-OMat, first guess at the structure, which DFT may not use (4 atoms): 9 s on 4 vCPUs (Intel Xeon).", "r²SCAN single point, 9 runs: from 4 s (4 atoms, 6×6×6 k-mesh, spin-polarised) to 34 s (16 atoms, 256 k-points, spin-polarised, light settings) on 4 vCPUs, summing to 1.7 min.", "r²SCAN relaxation (4 atoms, 9×9×9 k-mesh, spin-polarised, 5 steps): 7 s on 4 vCPUs (AMD EPYC).", "r²SCAN relaxation, 3 runs (spin-polarised): from 9 s (4 atoms, 16×16×16 k-mesh, 4 steps) to 22 s (8 atoms, 500 k-points, 6 steps) on 16 vCPUs (AMD EPYC), summing to 47 s.", "r²SCAN single point with band energies (8 atoms, 864 k-points, bands at 213 k-points, spin-polarised): 16 s on 16 vCPUs (AMD EPYC).", "Together these used 25 vCPU-minutes."]}}